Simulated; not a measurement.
{"material": "amorphous SiO₂/largely crystalline HfO₂ with an oxide layer of 50% Dy and 50% P", "family": "dipole layers between amorphous silica and largely crystalline hafnia", "design": {"dopant": "Dy", "codopant": "P", "share": 50}, "added_cations_1e14_per_cm2": {"Dy": 3.63, "P": 3.63}, "method": "Learned potentials made this structure. NEP89 quenched the two films, and PET-MAD relaxed them, and then, with every mass set to 25 u, melted the middle of the stack at 5000 K, held it at 3200 K for 4.5 ps, cooled it to 1400 K in 9 ps and then to 100 K, and relaxed it. r²SCAN in our DFT code at 500 eV (PAW, Γ point, dipole correction) then relaxed it for up to 12 steps, towards 0.12 eV/Å. Atoms tagged 0 stayed where the potentials put them, and those tagged 2 moved as one body. The undoped stacks' and crystalline oxides' values were calculated beforehand in our DFT code, with the same PAW files. A threshold shift is the vacuum step of a blank, which is the same stack with a layer of HfO₂, less this stack's. The learned potential is poor for open 4f shells, so it melted Y in place of Dy, and only the DFT relaxation tells the two apart. There Dy is trivalent, with its 4f electrons held in the core, so their levels are left out of the gap. In trials with P alone, no chain of bonds joined the silica to the hafnia in 3 of 16 cells. The shift of such a cell is that of two separate faces with the oxide between them, and not of a bonded gate stack.", "check_against_measurements": "This method missed its check: for six elements, differences between mean shifts were 0.32 V off, where 0.25 was allowed and predicting no change gives 0.44. That supports a large change's direction, and not its size. The other quantities are unchecked. Measured with Dy alone, in other stacks: about −0.25 V from a 1 nm cap, of which an unknown share reached the interface (Van Elshocht et al., Journal of Vacuum Science and Technology B 27, 209, 2009). No measured shift was compared for P.", "limits": "There is no silicon channel, gate metal or fixed charge, and the layer was put at the interface by hand. The potentials have no explicit long-range electrostatics. PET-MAD's energies favour large dipoles more than r²SCAN's do, so it probably exaggerates differences between layers. The slab's free faces can set its gap. The melt's height is fixed by an assumed volume for each oxide, which the added thickness mostly repeats.", "note": "This is one small glass. Its step scatters from glass to glass by 0.6 to 1.2 V, depending on the layer, so only the mean of many is a prediction. A state's shares are as our DFT code divides it among the atoms, and another division would give other shares.", "caution": "Some of these results are doubtful; see the notes after them.", "zero_of_the_shifts": "The blank only adds HfO₂ to HfO₂, which should shift nothing, yet its vacuum step lies 0.26 ± 0.05 V from that of the stack with no layer, for an unknown cause. So the zero of these shifts is unsure by about that much, and those from the blank were mostly more negative than the measured ones. This layer's mean shift is negative from the blank and positive from the stack with no layer, so the calculation doesn't show which way it moves a threshold.", "threshold_shift_of_all_cells_V": {"mean": -0.204, "standard_error": 0.08, "cells": 128, "mean_from_the_stack_with_no_layer": 0.061}, "r2SCAN": {"vacuum_step_hafnia_less_silica_eV": -2.811, "slab_gap_eV": 3.181, "highest_filled_state_shares": {"O": 0.95, "Si": 0.02, "Hf": 0.0, "Dy": 0.03, "P": 0.0}, "lowest_empty_state_shares": {"O": 0.46, "Si": 0.0, "Hf": 0.54, "Dy": 0.0, "P": 0.0}, "threshold_shift_V": 1.131, "largest_force_left_eV_per_angstrom": 0.119, "dopants": {"Dy": {"effective_coordination_number": 3.96, "oxygen_bond_angstrom": 2.177, "share_of_its_oxygens_on_Si": 0.39, "share_of_its_oxygens_on_Hf": 0.5}, "P": {"effective_coordination_number": 3.96, "oxygen_bond_angstrom": 1.534, "share_of_its_oxygens_on_Si": 0.07, "share_of_its_oxygens_on_Hf": 0.67}}, "Si_O_Si_bridges": 44, "oxygens_on_one_Si": 8, "O_O_bonds": 0}, "structure_from_the_learned_potentials": {"cell_angstrom": [10.5, 10.5, 30.0], "elements": "O O Si O O Si O Si Si O O O Si O O O O O O O O O O Si O O O O O Si Si O Si Si O O O O Si O O O O Si Si O Si Si Si O O Si Si O Si O O O Si O O O Si O Si O O Si O O O Si O O Hf O O O Hf O Hf O O O O O O Hf O O Hf O O O O O Hf O Hf O Hf O Hf O Hf Hf O Hf Hf Hf O Hf O O Hf O O Hf O Hf O Hf O O O O O O O O Hf Hf O Hf O O O O Hf O Hf O O O O O Dy P Dy O O O O O P P P Dy O O O O O O O Dy O O", "tags": "101110010000011110111100011001100101111000100010100000101101001000011010121221211211122112111121122211222212222121212122112212211112111222211212111111111111111111111111", "positions_angstrom": [[6.712, 7.277, 11.286], [4.267, 9.809, 8.858], [2.248, 2.73, 10.516], [1.808, 2.405, 13.788], [0.884, 2.309, 11.295], [1.011, 0.326, 6.81], [6.202, 9.382, 6.937], [1.847, 9.472, 12.208], [4.406, 6.244, 7.279], [1.91, 1.123, 5.709], [3.037, 5.492, 7.67], [6.726, 3.792, 5.25], [10.164, 8.204, 6.698], [1.111, 6.619, 10.132], [0.812, 0.136, 12.746], [3.212, 9.54, 13.093], [7.346, 1.675, 11.556], [7.624, 4.59, 7.668], [2.223, 9.612, 10.635], [7.608, 6.521, 13.694], [3.204, 3.337, 11.694], [2.975, 1.427, 9.907], [8.337, 10.475, 7.928], [10.288, 6.881, 9.239], [7.386, 8.302, 8.976], [1.93, 3.857, 9.422], [8.279, 9.38, 11.383], [5.408, 3.419, 7.531], [9.9, 5.67, 8.233], [4.228, 8.823, 14.168], [6.336, 7.073, 12.826], [10.489, 1.35, 7.516], [3.357, 1.663, 6.236], [1.268, 6.625, 11.752], [8.288, 2.269, 6.596], [0.394, 5.557, 12.545], [2.859, 6.394, 12.029], [3.122, 4.703, 14.022], [7.89, 8.096, 10.508], [9.252, 4.658, 5.746], [2.946, 2.609, 7.517], [0.332, 9.541, 6.084], [5.701, 8.482, 13.44], [2.288, 4.052, 7.845], [7.985, 3.82, 6.277], [8.599, 2.178, 9.232], [7.787, 2.842, 10.521], [4.647, 9.438, 7.316], [2.832, 10.406, 9.364], [0.233, 6.815, 6.063], [1.908, 10.267, 8.035], [6.268, 4.406, 8.521], [8.918, 1.454, 7.834], [4.84, 5.424, 5.913], [3.121, 3.27, 13.29], [10.433, 8.205, 8.312], [3.566, 7.337, 14.444], [6.473, 3.655, 9.911], [7.622, 9.087, 7.591], [9.146, 7.077, 10.368], [4.16, 0.255, 6.463], [5.475, 5.844, 8.488], [0.625, 1.757, 12.797], [4.175, 7.852, 7.069], [10.364, 5.351, 6.701], [8.543, 8.26, 6.538], [1.026, 4.237, 6.844], [3.66, 6.101, 13.389], [5.214, 5.913, 12.984], [4.233, 2.712, 5.319], [8.603, 3.974, 11.304], [5.255, 3.833, 5.935], [8.429, 8.814, 20.341], [6.707, 0.765, 24.69], [8.222, 3.297, 21.102], [6.71, 4.264, 24.7], [1.456, 0.763, 24.691], [5.665, 0.762, 20.976], [2.752, 9.505, 24.322], [5.261, 1.176, 18.061], [5.931, 5.891, 20.62], [9.478, 2.513, 22.931], [4.022, 6.477, 19.825], [9.758, 10.276, 18.646], [3.648, 2.116, 16.082], [9.149, 7.765, 24.743], [6.756, 6.011, 22.738], [9.588, 9.516, 16.616], [5.469, 3.976, 21.057], [6.752, 9.515, 22.733], [7.836, 7.129, 15.721], [0.176, 0.905, 21.111], [10.375, 0.886, 16.314], [7.868, 5.109, 20.495], [6.756, 2.521, 22.736], [8.616, 8.909, 14.98], [9.085, 1.633, 17.952], [1.504, 6.009, 22.738], [2.754, 2.509, 24.324], [6.708, 7.766, 24.692], [5.02, 7.389, 18.003], [7.97, 2.133, 19.595], [8.004, 9.511, 24.317], [4.224, 9.507, 22.931], [0.09, 0.763, 23.217], [8.005, 2.511, 24.321], [4.504, 2.513, 13.784], [8.004, 6.012, 24.324], [2.753, 6.007, 24.326], [0.089, 7.762, 23.218], [3.898, 7.759, 24.749], [5.042, 2.245, 19.662], [3.902, 4.257, 24.75], [0.275, 7.585, 21.0], [5.338, 7.759, 23.221], [6.661, 6.72, 19.001], [4.227, 6.009, 22.938], [5.88, 10.268, 16.846], [1.456, 7.759, 24.694], [0.093, 4.262, 23.221], [1.97, 4.535, 20.317], [10.378, 9.578, 20.379], [9.149, 0.759, 24.742], [9.476, 9.513, 22.925], [8.868, 7.737, 17.363], [3.897, 0.754, 24.744], [1.507, 2.519, 22.737], [5.713, 9.238, 18.723], [10.139, 3.848, 21.096], [1.646, 9.308, 19.323], [2.119, 6.367, 20.542], [5.343, 4.261, 23.225], [1.387, 6.941, 18.693], [1.291, 2.648, 20.406], [0.966, 8.722, 16.924], [4.229, 2.512, 22.937], [1.502, 9.51, 22.735], [9.152, 4.26, 24.744], [5.338, 0.759, 23.219], [9.747, 5.173, 17.994], [6.555, 9.451, 20.524], [1.46, 4.262, 24.699], [5.633, 7.847, 21.206], [9.477, 6.012, 22.934], [5.744, 3.824, 18.286], [6.18, 8.062, 16.457], [1.517, 2.184, 16.585], [5.698, 4.639, 17.004], [8.188, 0.324, 12.864], [0.681, 4.084, 16.198], [9.659, 2.095, 13.332], [3.259, 8.306, 17.709], [0.468, 2.332, 18.59], [3.129, 2.118, 19.847], [1.802, 8.334, 18.132], [4.902, 2.338, 15.279], [9.772, 4.519, 16.63], [8.964, 6.681, 19.307], [5.503, 3.732, 15.703], [8.873, 3.246, 16.709], [9.258, 5.451, 15.487], [6.952, 5.403, 16.648], [7.85, 0.214, 17.033], [0.995, 8.121, 12.368], [6.024, 1.336, 15.338], [9.135, 4.684, 13.152], [4.525, 5.616, 17.061], [4.441, 9.739, 15.45]]}, "structure_after_r2SCAN": {"cell_angstrom": [10.5, 10.5, 30.0], "elements": "O O Si O O Si O Si Si O O O Si O O O O O O O O O O Si O O O O O Si Si O Si Si O O O O Si O O O O Si Si O Si Si Si O O Si Si O Si O O O Si O O O Si O Si O O Si O O O Si O O Hf O O O Hf O Hf O O O O O O Hf O O Hf O O O O O Hf O Hf O Hf O Hf O Hf Hf O Hf Hf Hf O Hf O O Hf O O Hf O Hf O Hf O O O O O O O O Hf Hf O Hf O O O O Hf O Hf O O O O O Dy P Dy O O O O O P P P Dy O O O O O O O Dy O O", "tags": "101110010000011110111100011001100101111000100010100000101101001000011010121221211211122112111121122211222212222121212122112212211112111222211212111111111111111111111111", "positions_angstrom": [[6.749, 7.082, 11.149], [4.267, 9.809, 8.858], [2.251, 2.679, 10.458], [2.003, 2.202, 13.713], [0.936, 2.198, 11.285], [1.011, 0.326, 6.81], [6.202, 9.382, 6.937], [1.969, 9.313, 12.169], [4.406, 6.244, 7.279], [1.91, 1.123, 5.709], [3.037, 5.492, 7.67], [6.726, 3.792, 5.25], [10.164, 8.204, 6.698], [1.154, 6.579, 10.067], [0.969, -0.024, 12.755], [3.376, 9.374, 12.994], [7.355, 1.769, 11.58], [7.624, 4.59, 7.668], [2.254, 9.526, 10.597], [7.78, 6.241, 13.48], [3.248, 3.29, 11.589], [2.992, 1.384, 9.877], [8.337, 10.475, 7.928], [10.288, 6.881, 9.239], [7.386, 8.302, 8.976], [1.892, 3.827, 9.408], [8.118, 9.344, 11.432], [5.408, 3.419, 7.531], [9.9, 5.67, 8.233], [4.391, 8.602, 14.023], [6.459, 6.816, 12.689], [10.489, 1.35, 7.516], [3.357, 1.663, 6.236], [1.41, 6.478, 11.666], [8.288, 2.269, 6.596], [0.592, 5.347, 12.43], [3.007, 6.223, 11.914], [3.268, 4.514, 13.955], [7.875, 8.064, 10.497], [9.252, 4.658, 5.746], [2.946, 2.609, 7.517], [0.332, 9.541, 6.084], [5.845, 8.225, 13.319], [2.288, 4.052, 7.845], [7.985, 3.82, 6.277], [8.599, 2.178, 9.232], [7.79, 2.871, 10.475], [4.647, 9.438, 7.316], [2.834, 10.369, 9.35], [0.233, 6.815, 6.063], [1.908, 10.267, 8.035], [6.268, 4.406, 8.521], [8.918, 1.454, 7.834], [4.84, 5.424, 5.913], [3.271, 3.121, 13.163], [10.433, 8.205, 8.312], [3.696, 7.145, 14.334], [6.453, 3.656, 9.913], [7.622, 9.087, 7.591], [9.209, 7.144, 10.401], [4.16, 0.255, 6.463], [5.475, 5.844, 8.488], [0.743, 1.576, 12.763], [4.175, 7.852, 7.069], [10.364, 5.351, 6.701], [8.543, 8.26, 6.538], [1.026, 4.237, 6.844], [3.789, 5.907, 13.282], [5.341, 5.666, 12.904], [4.233, 2.712, 5.319], [8.69, 4.012, 11.13], [5.255, 3.833, 5.935], [8.801, 8.558, 19.951], [7.132, 0.442, 24.288], [8.644, 2.994, 20.712], [7.135, 3.942, 24.298], [1.88, 0.44, 24.288], [6.054, 0.444, 20.601], [3.176, 9.183, 23.919], [5.812, 0.948, 17.709], [6.303, 5.563, 20.199], [9.902, 2.19, 22.528], [4.408, 6.134, 19.414], [10.146, 10.003, 18.254], [4.088, 1.78, 15.812], [9.573, 7.442, 24.34], [7.18, 5.689, 22.336], [10.01, 9.22, 16.239], [5.86, 3.646, 20.682], [7.176, 9.192, 22.33], [8.219, 6.874, 15.416], [0.585, 0.587, 20.716], [10.763, 0.614, 15.94], [8.237, 4.782, 20.089], [7.181, 2.198, 22.334], [8.994, 8.59, 14.668], [9.451, 1.347, 17.536], [1.928, 5.686, 22.336], [3.178, 2.186, 23.922], [7.132, 7.443, 24.289], [5.407, 7.067, 17.586], [8.382, 1.833, 19.224], [8.428, 9.189, 23.914], [4.648, 9.185, 22.528], [0.514, 0.44, 22.814], [8.429, 2.188, 23.918], [4.704, 2.354, 13.493], [8.429, 5.689, 23.921], [3.177, 5.684, 23.923], [0.514, 7.439, 22.815], [4.322, 7.436, 24.346], [5.44, 1.961, 19.314], [4.326, 3.934, 24.348], [0.647, 7.264, 20.592], [5.762, 7.436, 22.818], [7.049, 6.468, 18.635], [4.651, 5.686, 22.535], [6.261, 9.981, 16.51], [1.88, 7.436, 24.291], [0.517, 3.939, 22.818], [2.386, 4.204, 19.903], [10.759, 9.278, 19.965], [9.573, 0.436, 24.339], [9.9, 9.19, 22.523], [9.264, 7.489, 17.068], [4.321, 0.431, 24.341], [1.931, 2.196, 22.335], [6.044, 8.946, 18.337], [10.559, 3.542, 20.705], [2.014, 8.964, 18.922], [2.504, 6.035, 20.099], [5.768, 3.938, 22.822], [1.765, 6.604, 18.262], [1.687, 2.317, 19.99], [1.384, 8.414, 16.512], [4.653, 2.189, 22.535], [1.927, 9.187, 22.332], [9.576, 3.937, 24.342], [5.762, 0.436, 22.816], [10.116, 4.862, 17.734], [6.917, 9.133, 20.122], [1.884, 3.939, 24.296], [6.019, 7.519, 20.81], [9.901, 5.689, 22.532], [6.06, 3.604, 17.982], [6.552, 7.804, 16.096], [1.912, 1.914, 16.205], [6.055, 4.341, 16.648], [8.069, 0.357, 12.863], [1.051, 3.83, 15.924], [9.778, 1.966, 13.281], [3.652, 7.975, 17.345], [0.848, 2.028, 18.202], [3.526, 1.771, 19.444], [2.191, 8.0, 17.726], [5.258, 2.033, 14.905], [10.151, 4.261, 16.349], [9.339, 6.408, 18.985], [5.99, 3.341, 15.402], [9.231, 3.001, 16.368], [9.635, 5.242, 15.258], [7.298, 5.136, 16.348], [8.243, -0.052, 16.593], [1.157, 7.944, 12.364], [6.356, 0.984, 14.76], [9.348, 4.421, 13.001], [4.857, 5.288, 16.614], [4.678, 9.516, 15.301]]}, "notes_on_the_results": {"known_limit": "Where our DFT code holds a lanthanide's 4f shell in the core, it uses pslibrary's PAW files with an added f projector. That projector was set by agreement with VASP, so a repeat in VASP isn't wholly independent. "}, "run_times": ["melt and quench of 2 cells with the learned potential PET-MAD, 64 runs (168 atoms): 2,572 to 6,268 s each on 4 vCPUs (AMD EPYC, Intel Xeon).", "r²SCAN relaxation in our DFT code, 128 runs (168 atoms): 143 to 1,090 s each on 16 vCPUs (AMD EPYC, Intel Xeon).", "HSE06 single point in our DFT code, 4 runs (168 atoms): 658 to 1,428 s each on 16 vCPUs (AMD EPYC, Intel Xeon)."]}